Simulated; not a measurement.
{"formula": "RbSnIO6", "space_group": "P6_322", "property": "band gap under pressure", "method": {"name": "r²SCAN, from cells of slightly less and more volume with the shape and atoms relaxed, at 0 K", "program": "dft", "known_error": "In our tests of r²SCAN on nine mostly stiff crystals without moments, the gap's dE/d ln V was on average 1.0 eV from the measured one and its dE/dP 7 meV per GPa, though a soft crystal's error per GPa can be many times that."}, "notes": ["The slopes leave out spin–orbit coupling, which can change them.", "The remaining notes are on the crystal's structure and ground state.", "The gap in r²SCAN is typically 20 to 30% too narrow, by our tests."], "values": {"gap_slope_with_pressure_meV_per_GPa": 52.3, "gap_slope_with_log_volume_eV": -2.1, "least_direct_gap_slope_with_log_volume_eV": -2.55, "hydrostatic_bulk_modulus_GPa": 40.2}, "structure": {"cell": {"a": 5.306, "c": 12.652}, "sites": [["Rb", "2a", 0, 0, 0], ["Sn", "2c", "1/3", "2/3", 0.25], ["I", "2d", "1/3", "2/3", 0.75], ["O", "12i", 0.0254, 0.3944, 0.8364]], "relaxed_in": "r²SCAN", "starting_structure": "a calculated one from the Materials Project"}, "ground_state": {"method": "r²SCAN", "program": "dft", "energy_above_hull_meV_per_atom": 38, "band_gap_eV": 3.07, "band_gap_with_spin_orbit_eV": 3.07, "magnetic_order": "none"}, "notes_on_the_results": {"notes": ["With 2% less and more volume (steps of 0.02 in ln V), and the shape and atoms relaxed, the pressure changes by +0.84 and −0.77 GPa, which is a bulk modulus of 40.2 GPa. Each 1% of volume changes a by 0.11% and c by 0.78%.", "The r²SCAN gap changes by +42 meV when squeezed and by −42 meV when stretched, so dE/d ln V is −2.10 eV and dE/dP is 52.3 meV per GPa.", "The least direct gap changes by +51 meV when squeezed and by −51 meV when stretched, so its dE/d ln V is −2.55 eV and its dE/dP is 63.4 meV per GPa."]}, "run_times": {"this_property": ["r²SCAN relaxation in a fixed cell, 5 runs (18 atoms, 147 k-points): from 10 s (1 step) to 21 s (4 steps) on 16 vCPUs (AMD EPYC), summing to 79 s.", "r²SCAN single point with band energies, 3 runs (18 atoms, 50 k-points, bands at 28 k-points): 22 to 24 s each on 4 vCPUs (AMD EPYC), summing to 68 s.", "Together these used 26 vCPU-minutes."]}}